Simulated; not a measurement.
{"formula": "LiCa2Pt4Si3", "space_group": "P-4m2", "property": "orbital make-up of the electronic states", "method": {"name": "r²SCAN, with Löwdin's projections of the states", "program": "our DFT code", "known_error": "In our tests on 61 crystals, our DFT code and VASP agreed within 0.05 eV on a centre and 1 point on a share nine times in ten, but another choice of orbitals often changes a share by 10 to 60% of itself, and typically moves a centre by 0.1 eV, or by 0.3 for an early metal's d and 0.7 for a metal's p."}, "notes": ["Our DFT code projects the states on free atoms' orbitals, made orthogonal by Löwdin's method, and our own script averages over energy, so counts and shares are approximate.", "A shell's centre is the mean energy of the middle 80% of its filled states, over all its element's atoms, and its marks are the means around their 10% and 90% points. Its count includes its share of the bonds, so a formally empty shell has one too.", "Energies are from the Fermi level, and states are counted down to −12 eV, or −17 for Si 3p. A shell may have gaps between its marks, so its centre is a mean and needn't be a level. Weight in a distant band can pull a mark far out, and the centre too.", "Densities of states are of both spins, and are converged to about 5%, except beside narrow peaks and in dips. Those at the Fermi level are averaged over about 0.1 eV, so beside a steep edge they take in its tail.", "The rest of the states lies in shells that aren't named, such as most elements' outer s, or in no orbital, as between the atoms. Most metals' empty p shells aren't projected on, so their neighbours' counts and shares take in part of that weight.", "The empty d shell of Ca is projected on for the shares, and not for the counts.", "The d shell of Ca is wide enough to take in part of the neighbours' states, so its weight at the Fermi level can be too high.", "These states are calculated without spin–orbit coupling, which would split Pt 5d."], "structure": {"cell": {"a": 4.157, "c": 10.022}, "sites": [["Li", "1a", 0, 0, 0], ["Ca", "2g", 0, 0.5, 0.2443], ["Pt", "1c", 0.5, 0.5, 0.5], ["Pt", "1d", 0, 0, 0.5], ["Pt", "2g", 0, 0.5, 0.8666], ["Si", "1b", 0.5, 0.5, 0], ["Si", "2g", 0, 0.5, 0.6311]], "relaxed_in": "r²SCAN", "starting_structure": "a calculated one from the Alexandria database"}, "values": {"filled_shells": {"Pt 5d": {"electrons_per_atom": 9.1, "centre_eV": -4.07, "lower_mark_eV": -6.1, "upper_mark_eV": -2.4}, "Si 3p": {"electrons_per_atom": 3.1, "centre_eV": -3.96, "lower_mark_eV": -6.5, "upper_mark_eV": -0.5}}, "states_at_the_fermi_level_per_eV_per_atom": 0.5, "mean_states_per_eV_per_atom_in_ranges_from_the_fermi_level": {"−1.5 to 0 eV": 0.36, "−0.3 to 0 eV": 0.51, "0 to 0.3 eV": 0.46, "0 to 1.5 eV": 0.4}, "shares_at_the_fermi_level_percent": {"Si 3p": 37, "Pt 5d": 31, "Ca 3d": 15, "the rest": 16}, "states_at_the_fermi_level_per_eV_per_atom_of_its_element": {"Ca 3d": 0.38, "Pt 5d": 0.39, "Si 3p": 0.62}}, "ground_state": {"method": "r²SCAN", "program": "our DFT code", "energy_above_hull_meV_per_atom": 0, "magnetic_order": "none"}, "notes_on_the_results": {"notes": ["Within 1.5 eV of the Fermi level the density of states, per eV and atom and averaged over about 0.1 eV, is highest (0.53) at −0.10 eV. Within 1.5 eV of the Fermi level it is lowest (0.25) at the lower end of that range."]}, "run_times": {"this_property": ["Our DFT code, r²SCAN single point with density of states, 2 runs (10 atoms, 324 k-points, 1,792-point k-mesh for the density of states): 21 to 36 s each on 16 vCPUs (Intel Xeon).", "Of these, the runs added for the analysis of the shells (methods run: r²SCAN) used 5.6 vCPU-minutes.", "Of these, the runs added for the analysis of the Fermi level (methods run: r²SCAN) used 9.6 vCPU-minutes.", "A calculation may also rest on runs that weren't added for it."]}}